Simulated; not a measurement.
{"formula": "Y2AlSn", "space_group": "Amm2", "property": "plasma frequency and Fermi velocity", "method": {"name": "r²SCAN", "program": "The DFT code and BoltzTraP2 26.3.1", "known_error": "In our tests on 28 metals, its plasma frequencies missed the measured ones by 13% in the median and were mostly too high, most of all in the magnets Fe and FeSn, at 1.7 and 2.6 times the measured."}, "notes": ["BoltzTraP2 interpolated the bands from 335 irreducible k-points. The sums over the Fermi surface are at 300 K, without spin–orbit coupling. The plasma frequency is Drude's, unscreened. All electrons are taken to have one mean free path λ, which isn't calculated. Correlations that make electrons heavier are left out."], "structure": {"cell": {"a": 4.19, "b": 4.491, "c": 11.213}, "sites": [["Y", "2a", 0, 0, 0], ["Y", "2b", 0.5, 0, 0.2784], ["Al", "2a", 0, 0, 0.7237], ["Sn", "2b", 0.5, 0, 0.562]], "relaxed_in": "r²SCAN", "starting_structure": "a calculated one from the Open Quantum Materials Database"}, "values": {"plasma_frequency_eV": 3.17, "rms_fermi_velocity_1e5_m_per_s": 3.95, "resistivity_times_mean_free_path_1e-16_ohm_m2": 20.5, "lowest_plasma_frequency_eV": 1.67, "highest_plasma_frequency_eV": 4.44, "resistivity_times_mean_free_path_along_best_axis_1e-16_ohm_m2": 10.5, "resistivity_times_mean_free_path_along_worst_axis_1e-16_ohm_m2": 65.5}, "ground_state": {"method": "r²SCAN", "program": "dft", "energy_above_hull_meV_per_atom": 54, "magnetic_order": "none"}, "notes_on_the_results": {"notes": ["The plasma frequency is 4.44 eV along a, 2.77 along c and 1.67 along b, with a root mean square of 3.17. On their own k-mesh, these sums have 0.65 states per eV and atom at the Fermi level.", "The resistivity times λ is 10.5 × 10⁻¹⁶ Ω m² along a, 27.8 along c and 65.5 along b, with a harmonic mean of 20.5."]}, "run_times": {"this_property": ["r²SCAN single point with band energies, 3 runs (4 atoms, 400 k-points): from 17 s (bands at 150 k-points) to 47 s (bands at 320 k-points) on 4 vCPUs (Intel Xeon), summing to 82 s.", "BoltzTraP2, band interpolation and Boltzmann transport, 2 runs (4 atoms, 3 bands): 3 s (150 irreducible k-points) and 3 s (335 irreducible k-points) on 4 vCPUs (Intel Xeon).", "Together these used 5.9 vCPU-minutes."]}}